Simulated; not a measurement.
{"formula": "Sr2TmMoO6", "space_group": "C2/m", "property": "magnetic ground state among collinear orders", "method": {"name": "r²SCAN+U (U = 2.7 eV on Mo)", "program": "our DFT code", "known_error": "On oxides and halides with a U in our tests, it told rightly whether a magnet has a net moment or is an antiferromagnet in 158 of 184, missed measured ordered moments by 0.3 μB on average, and gave an order to 10 of 11 that really have none. Its competing phases and elements may have used any of our builds. Put on one zero, their energies agreed within 0.13 meV per atom in nine of ten, but about one magnetic run in fifty ended in another state."}, "notes": ["The moments are spins alone, and a site's is that within a sphere whose radius is about 0.4 of its atom's shortest bond. That holds only a third to three quarters of a 4d or 5d ion's spin.", "Tm is calculated as trivalent, with its 4f electrons held in the core, so their moment and levels are left out. Its PAW file is pslibrary's, regenerated with an added f projector that was set by agreement with VASP.", "Tm's empty 4f level may really lie below the conduction band, and narrow the gap.", "The gap in r²SCAN+U may be too narrow, but a U on Mo or W can also open a gap in a crystal that is really a metal.", "A U can give moments to a compound with one d electron that really has none, as it does the metal SrVO₃, and VO₂, whose ions really pair."], "caution": "Some of these results are doubtful; see the notes after them.", "values": {"magnetic_order_without_4f_moments": "antiferromagnetic", "kind_of_order_is_decided_in_this_method": true, "net_moment_without_4f_moments_μB_per_formula_unit": 0.0, "site_moments_without_4f_moments_μB": {"Mo": [0.52, -0.52]}, "list_of_orders": [{"order": "the ground state's order (spins opposed in half of the Mo–Mo pairs at 5.74 Å, half at 5.77 Å and all at 5.85 Å)", "energy_meV_per_magnetic_atom": -12.0}, {"order": "spins opposed in half of the Mo–Mo pairs at 5.74 Å, half at 5.77 Å and none at 5.85 Å", "energy_meV_per_magnetic_atom": -7.9}, {"order": "spins opposed in none of the Mo–Mo pairs at 5.74 Å, all at 5.77 Å and all at 5.85 Å", "energy_meV_per_magnetic_atom": -4.5}, {"order": "spins opposed in all of the Mo–Mo pairs at 5.74 Å, none at 5.77 Å and all at 5.85 Å", "energy_meV_per_magnetic_atom": -4.0}, {"order": "parallel spins", "energy_meV_per_magnetic_atom": 0}]}, "structure": {"cell": {"a": 9.898, "b": 5.825, "c": 5.845, "beta": 125.81}, "sites": [["Sr", "4i", 0.2483, 0, 0.7347], ["Tm", "2a", 0, 0, 0], ["Mo", "2d", 0, 0.5, 0.5], ["O", "4i", 0.2694, 0, 0.1891], ["O", "8j", 0.0451, 0.2589, 0.3064]], "relaxed_in": "r²SCAN+U (U = 2.7 eV on Mo)", "starting_structure": "a calculated one from the Alexandria database"}, "ground_state": {"method": "r²SCAN+U", "program": "our DFT code", "energy_above_hull_meV_per_atom": 0}, "notes_on_the_results": {"notes": ["By their coarse meshes of k-points, the list's energies can be several meV off.", "Spins are opposed in half of the Mo–Mo pairs at 5.74 Å and in half at 5.77 Å. The spins form alternating (1 1 −1) layers, 4.1 Å apart.", "This is the lowest state found from seven collinear starts. The list's distances and energies, per Mo, are from rougher runs with fewer k-points, on the structure relaxed from parallel spins. With the full k-points, and relaxed only where that promised a gain, this state lies 12.0 meV per Mo below parallel spins. Relaxing this order promised next to no gain, so its structure is the one to which the parallel start relaxed. The list leaves out further states, from +1.1 up.", "The electrons with a U may settle in several states, and this is the lowest that a search found in this cell."]}}